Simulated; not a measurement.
{"formula": "Sr4RhCuZn2", "space_group": "P-6m2", "property": "optical response and colour of a metal", "method": {"name": "r²SCAN+rVV10", "program": "dft", "known_error": "In our tests on 21 metals, its reflectance near 633 nm missed the measured one by 4 percentage points in the median, but by 19 to 28 in copper, TiN and AuAl₂, and in an earlier test by 38 in VN."}, "notes": ["The spectrum is that of independent particles, without local fields or spin–orbit coupling. The free electrons' damping isn't calculated, but taken as 0.1 eV. The transitions between bands are smeared by 0.1 eV, and their lifetimes, which would smooth peaks and dips, are left out.", "A reflectance is a flat surface's at normal incidence, and the colour is that of its mirror reflection in daylight. They and ε are means over polarisations. The film is free-standing and has that mean ε, and the sunlight is AM1.5G. The sphere is far smaller than the wavelength, and a value for a range is a mean over photon energy.", "Local fields would change ε most for light polarised perpendicular to its layers.", "The lowest plasmon is taken as the first energy at which ε₁ rises through zero with an ε₂ under 2, or under 5 if that zero is sharp. The strongest peak of energy loss can lie far higher."], "values": {"unscreened_plasma_energy_of_free_electrons_eV": 3.05, "least_unscreened_plasma_energy_over_polarisations_eV": 2.88, "polarisation_of_plasmon_and_onset": "none, as they are those of the mean ε", "lowest_plasmon_eV": 5.08, "interband_onset_eV": null, "reflectance_percent": {"450 nm": 53, "550 nm": 56, "633 nm": 59, "650 nm": 61}, "permittivity_at_633_nm": {"ε1": -7.0, "ε2": 8.8}, "interband_ε2": {"0.5 eV": 89, "0.75 eV": 29, "1 eV": 20, "1.25 eV": 16, "1.5 eV": 13, "2 eV": 8.5, "3 eV": 4.4, "5 eV": 1.5}, "plasmonic_quality_−ε1/ε2_at_633_nm": 0.8, "colour_CIELAB": {"L*": 80, "a*": 1, "b*": 3, "C*": 3}, "sunlight_absorbed_by_an_opaque_piece_percent": 36, "daylight_through_a_10_nm_film_percent": 46, "width_of_hyperbolic_range_eV": 0.0, "absorption_of_a_small_sphere_in_water_um2_per_um3": {"400 to 700 nm": 39, "700 to 1350 nm": 8.9}, "mean_interband_ε2_from_800_to_2500_nm": 26}, "structure": {"cell": {"a": 4.326, "c": 15.833}, "sites": [["Sr", "2g", 0, 0, 0.3696], ["Sr", "2h", "1/3", "2/3", 0.1265], ["Rh", "1e", "2/3", "1/3", 0], ["Cu", "1f", "2/3", "1/3", 0.5], ["Zn", "1a", 0, 0, 0], ["Zn", "1d", "1/3", "2/3", 0.5]], "relaxed_in": "r²SCAN+rVV10", "starting_structure": "a calculated one from the Open Quantum Materials Database"}, "ground_state": {"method": "r²SCAN+rVV10", "program": "dft", "energy_above_hull_meV_per_atom": 0, "magnetic_order": "none"}, "notes_on_the_results": {"notes": ["The free electrons' plasma energy is 3.05 eV (3.1 across c and 2.9 along c). With the transitions between bands, the lowest plasmon lies at 5.08 eV, where the mean ε₁ rises through zero and ε₂, with the free electrons' part, is 1.6. By axis, the lowest plasmons are: 5.43 eV across c and 4.72 eV (a zero at 3.92 eV is too damped) along c.", "Up to 8 eV, the mean ε₂ of the transitions between bands has a local peak of 2.4 at 6.1 eV. It is already over 1 at 0.3 eV, the lowest energy that is looked at, so no onset is given. A clear window, in which it stays under 1 just above the plasmon, is looked for only where the plasmon lies under 5 eV.", "At 633 nm, by axis, ε is −9.1 + 10i across c and −2.8 + 5.5i along c. Depending on the polarisation, it reflects 66% across c and 47% along c, a contrast of 19 points.", "Between 0.5 and 5 eV, a small sphere of it in water absorbs with its most prominent peak at 4.20 eV, where its cross-section for each volume is 140 μm² per μm³ and ε is −2.3 + 1.9i for the polarisation that absorbs most. The sphere's plasmon needs ε₁ near −3.5 and a small ε₂.", "From 4.72 eV to 5.43 eV, ε₁ is negative for one polarisation and positive for another, and that is the widest of several such stretches. But to count as hyperbolic it has to be larger in size than ε₂ in both, and no such range is 0.05 eV wide. Within that stretch it comes nearest at 4.96 eV, where ε is −0.65 + 1.2i across c and 0.76 + 2.1i along c."]}, "run_times": {"this_property": ["r²SCAN+rVV10 single point with independent-particle optics (8 atoms, 300 k-points, 145 bands, k·p interpolation between the k-points): 91 s on 4 vCPUs (AMD EPYC)."]}}